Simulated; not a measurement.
{"formula": "SrCu2GeS4", "space_group": "C2", "property": "band gap", "method": {"name": "HSE06, without phonons or spin–orbit coupling, but for the values that name the coupling", "program": "dft", "known_error": "In our tests on 80 compounds of Cu or Ag, HSE06 missed the measured gap by 0.35 eV on average, and was usually too narrow."}, "notes": ["Coordinates of k are in the reciprocal axes of the conventional cell."], "values": {"band_gap_eV": 2.07, "gap_type": "direct", "valence_top_at": "zone-boundary point k = (1, 0, 0)", "conduction_bottom_at": "zone-boundary point k = (1, 0, 0)", "least_direct_gap_eV": 2.07, "band_gap_with_spin_orbit_eV": 2.07}, "measured": ["Measured on Cu2SrGeS4 (trigonal): band gap 2.8 eV."], "structure": {"cell": {"a": 10.274, "b": 6.196, "c": 7.14, "beta": 131.76}, "sites": [["Sr", "2a", 0, 0, 0], ["Cu", "4c", 0.1915, 0.9521, 0.6235], ["Ge", "2b", 0, 0.5046, 0.5], ["S", "4c", 0.1649, 0.7196, 0.8349], ["S", "4c", 0.1693, 0.2846, 0.4922]], "relaxed_in": "r²SCAN", "starting_structure": "a calculated one from the Alexandria database"}, "ground_state": {"method": "r²SCAN", "program": "dft", "energy_above_hull_meV_per_atom": 38, "band_gap_eV": 1.19, "magnetic_order": "none"}, "notes_on_the_results": {"notes": ["Spin–orbit coupling doesn't change the gap in r²SCAN on this structure, and so is taken not to change HSE06's.", "The remaining notes are on the crystal's structure and ground state.", "The crystal lies 38 meV per atom above another structure of this formula, one from the Materials Project in space group P3_221."]}, "run_times": {"this_property": ["HSE06 single point with band energies (8 atoms, 100 k-points, bands at 2 k-points): 22 s on 16 vCPUs (AMD EPYC).", "r²SCAN+SOC single point with band energies (8 atoms, 60 k-points, with a search for the band edges over many further k-points): 29 s on 16 vCPUs (AMD EPYC).", "Together these used 14 vCPU-minutes.", "Of these, the runs added for a study of the band edges with spin–orbit coupling (methods run: r²SCAN+SOC) used 7.7 vCPU-minutes.", "A calculation may also rest on runs that weren't added for it."]}}